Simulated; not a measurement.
{"formula": "BaCaTe2", "space_group": "R-3m", "property": "dielectric response", "method": {"name": "r²SCAN perturbation theory for the field, and r²SCAN+rVV10 finite displacements for the vibrations, at 0 K", "program": "dft", "known_error": "In our tests against measurements, in r²SCAN, electronic permittivities of main-group and closed-shell compounds were typically 4% too high (65 crystals), and static ones under 20 were 4% off (85, mostly measured at room temperature)."}, "notes": ["The indices and the reflectance, at normal incidence, hold well below the gap and above the vibrations, and the polarisability is by Clausius and Mossotti's relation. A single permittivity is a mean over directions, and the single index and the reflectance follow from the mean electronic permittivity. The principal indices are listed lowest first, and the birefringence is their spread.", "Tensors have x along a and y in the plane of a and b, and a Born tensor is that of the atom at its site's listed position, with a row for each direction of the field.", "The listed frequencies are harmonic, at Γ and transverse, with each degenerate set given once. Stability away from Γ wasn't calculated.", "The values leave out spin–orbit coupling.", "The remaining notes are on the crystal's structure and ground state.", "The gap in r²SCAN+rVV10 is typically 20 to 30% too narrow, by our tests.", "With spin–orbit coupling a gap in r²SCAN+rVV10 is usually too narrow, so it needn't be nearer the real one than the gap without."], "values": {"static_permittivity": 11.3, "electronic_permittivity": 5.74, "ionic_permittivity": 5.6, "refractive_index": 2.4, "principal_refractive_indices": [2.389, 2.389, 2.41], "birefringence": 0.021, "reflectance_below_the_gap": 0.169, "electronic_polarisability_Å3_per_formula_unit": 21.8, "static_permittivity_tensor": [[11.3, 0, 0], [0, 11.3, 0], [0, 0, 11.5]], "electronic_permittivity_tensor": [[5.71, 0, 0], [0, 5.71, 0], [0, 0, 5.81]], "born_charges_e": [{"site": "Ba", "mean": 2.57, "tensor": [[2.46, 0, 0], [0, 2.46, 0], [0, 0, 2.77]]}, {"site": "Ca", "mean": 2.35, "tensor": [[2.44, 0, 0], [0, 2.44, 0], [0, 0, 2.17]]}, {"site": "Te", "mean": -2.46, "tensor": [[-2.45, 0, 0], [0, -2.45, 0], [0, 0, -2.47]]}], "infrared_active_frequencies_cm-1": [88, 110, 146, 187], "permittivity_that_each_adds": [1.17, 1.59, 2.54, 0.3], "other_optical_frequencies_cm-1": [87, 109], "highest_polar_longitudinal_frequency_cm-1": 207}, "structure": {"cell": {"a": 4.718, "c": 23.214}, "sites": [["Ba", "3a", 0, 0, 0], ["Ca", "3b", 0, 0, 0.5], ["Te", "6c", 0, 0, 0.2415]], "relaxed_in": "r²SCAN+rVV10", "starting_structure": "a calculated one from the Alexandria database"}, "ground_state": {"method": "r²SCAN+rVV10", "program": "dft", "energy_above_hull_meV_per_atom": 25, "magnetic_order": "none"}, "notes_on_the_results": {"notes": ["Of the 5.60 that the ions add to the mean permittivity, 2.54 comes from the vibration at 146 cm⁻¹ (kinetic energy 81% Ca and 18% Te), 1.59 from that at 110 cm⁻¹ (60% Ba and 38% Te) and 1.17 from that at 88 cm⁻¹ (67% Ba and 23% Te). The polar vibrations' mean frequency, weighted by what each adds and taken over inverse squares, is 117 cm⁻¹.", "The lowest optical vibration's kinetic energy is 100% Te, and the highest one's 89% Ca.", "The structure's symmetry forbids piezoelectricity."]}, "run_times": {"this_property": ["r²SCAN+rVV10 finite-difference Γ-point phonons with their ground state (4 atoms, 108 k-points): 10 s on 16 vCPUs (Intel Xeon).", "r²SCAN DFPT permittivity and Born charges with their ground state (4 atoms, 108 k-points, further k-points of its own for the field's response): 29 s on 4 vCPUs (AMD EPYC).", "Together these used 4.6 vCPU-minutes."]}}